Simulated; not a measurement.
{"formula": "CrFe2Ir3", "space_group": "Cmmm", "property": "magnetic ground state among collinear orders", "method": {"name": "r²SCAN", "program": "dft", "known_error": "On metals of V to Ni other than oxides and halides in our tests, it told rightly whether a magnet has a net moment or is an antiferromagnet in 82 of 96, made strong magnets' net moments 14% too large on average, and gave moments to 13 of 22 that have no magnetic order. Its competing phases and elements may have used any of our builds. Put on one zero, their energies agreed within 0.13 meV per atom in nine of ten, but about one magnetic run in fifty ended in another state."}, "notes": ["The moments are spins alone, and a site's is that within a sphere whose radius is about 0.4 of its atom's shortest bond.", "A label such as Fe1 counts that element's sites, in the structure's order.", "The values with spin–orbit coupling rest on a further run, with no atom moved and the spins started along c. All the others leave it out.", "r²SCAN puts the magnetic metals Cr, Fe and Co too low in energy beside many of their compounds, so one that has been made can seem unstable, most of all where that element is among its competing phases.", "Plain r²SCAN's moments in the antiferromagnetic metals that we tested were about right where the measured ones are large, but 1 to 2 μB too high where those are about 2 μB or less. Plain r²SCAN also gives moments, small or large, to many metals that have no magnetic order."], "caution": "Some of these results are doubtful; see the notes after them.", "values": {"magnetic_order": "antiferromagnetic", "kind_of_order_is_decided_in_this_method": true, "net_moment_μB_per_formula_unit": 0.0, "site_moments_μB": {"Cr": [2.63, -2.63], "Fe1": [3.1, -3.1], "Fe2": [3.13, -3.13], "Fe3": [3.17, -3.17], "Ir1": [0.14, -0.14], "Ir2": [0.07, -0.07]}, "with_spin_orbit": {"sizes_of_spin_moments_μB": {"Cr": 2.63, "Fe": 3.12}}, "without_it_on_the_same_k_points": {"sizes_of_spin_moments_μB": {"Cr": 2.63, "Fe": 3.14}}, "list_of_orders": [{"order": "the ground state's order (spins opposed in all of the Cr–Fe1 pairs at 2.73 Å, all of the Fe2–Fe3 pairs at 2.74 Å, all of the Fe3–Fe3 pairs at 2.74 Å and none of the Cr–Fe3 pairs at 3.56 Å)", "energy_meV_per_magnetic_atom": -253}, {"order": "spins opposed in all of the Cr–Fe1 pairs at 2.73 Å, all of the Fe2–Fe3 pairs at 2.74 Å, none of the Fe3–Fe3 pairs at 2.74 Å and none of the Cr–Fe3 pairs at 3.56 Å", "energy_meV_per_magnetic_atom": -196}, {"order": "spins opposed in all of the Cr–Fe1 pairs at 2.73 Å, half of the Fe2–Fe3 pairs at 2.74 Å, all of the Fe3–Fe3 pairs at 2.74 Å and half of the Cr–Fe3 pairs at 3.56 Å", "energy_meV_per_magnetic_atom": -181}, {"order": "Cr opposed to Fe (spins opposed in all of the Cr–Fe1 pairs at 2.73 Å, none of the Fe2–Fe3 pairs at 2.74 Å, none of the Fe3–Fe3 pairs at 2.74 Å and all of the Cr–Fe3 pairs at 3.56 Å)", "energy_meV_per_magnetic_atom": -133}, {"order": "parallel spins", "energy_meV_per_magnetic_atom": 0}]}, "structure": {"cell": {"a": 3.873, "b": 11.639, "c": 7.116}, "sites": [["Cr", "4i", 0, 0.3344, 0], ["Fe", "2a", 0, 0, 0], ["Fe", "2d", 0, 0, 0.5], ["Fe", "4j", 0, 0.3334, 0.5], ["Ir", "4l", 0, 0.5, 0.2524], ["Ir", "8n", 0, 0.1665, 0.2557]], "relaxed_in": "r²SCAN", "starting_structure": "a calculated one from the Alexandria database"}, "ground_state": {"method": "r²SCAN", "program": "dft", "energy_above_hull_meV_per_atom": 23}, "notes_on_the_results": {"notes": ["By their coarse meshes of k-points, the list's energies can be several meV off.", "Spins are opposed in all of the Cr–Fe1 pairs at 2.73 Å and in all of the Fe2–Fe3 pairs at 2.74 Å. The spins form alternating (100) layers, 1.9 Å apart.", "This is the lowest state found from 59 collinear starts. The list's distances and energies, per Cr or Fe atom, are from rougher runs with fewer k-points, on one structure close to the final one. With the two compared states relaxed and with the full k-points, this state lies 220 meV per Cr or Fe atom below parallel spins. The list leaves out further states, from −175 up."]}}